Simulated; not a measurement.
{"formula": "Rb2Cu2ThS4", "space_group": "C2/m", "property": "band gap", "method": {"name": "HSE06, without phonons or spin–orbit coupling, but for the values that name the coupling", "program": "dft", "known_error": "In our tests on 80 compounds of Cu or Ag, HSE06 missed the measured gap by 0.35 eV on average, and was usually too narrow."}, "notes": ["The change that spin–orbit coupling makes to the gap is from HSE06 made self-consistent with it."], "structure": {"cell": {"a": 14.662, "b": 4.051, "c": 7.853, "beta": 109.49}, "sites": [["Rb", "4i", 0.1388, 0, 0.5643], ["Cu", "4i", 0.3201, 0, 0.0143], ["Th", "2a", 0, 0, 0], ["S", "4i", 0.2002, 0, 0.1607], ["S", "4i", 0.4764, 0, 0.2294]], "relaxed_in": "r²SCAN", "starting_structure": "a calculated one from the Alexandria database"}, "values": {"band_gap_eV": 1.98, "gap_type": "direct", "valence_top_at": "Γ", "conduction_bottom_at": "Γ", "least_direct_gap_eV": 1.98, "band_gap_with_spin_orbit_eV": 1.97, "least_direct_gap_with_spin_orbit_eV": 1.97}, "ground_state": {"method": "r²SCAN", "program": "dft", "energy_above_hull_meV_per_atom": 5, "band_gap_eV": 1.31, "band_gap_with_spin_orbit_eV": 1.3, "magnetic_order": "none"}, "run_times": {"this_property": ["HSE06 single point with band energies (9 atoms, 80 k-points, bands at 2 k-points): 38 s on 16 vCPUs (Intel Xeon).", "HSE06 single point (9 atoms, 16 k-points): 7 s on 16 vCPUs (Intel Xeon).", "HSE06+SOC single point (9 atoms, 16 k-points): 65 s on 16 vCPUs (Intel Xeon).", "Together these used 29 vCPU-minutes."]}}